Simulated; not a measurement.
{"formula": "Y2CuGa3", "space_group": "P3m1", "property": "phonon-limited electrical resistivity", "method": {"name": "Harmonic phonons and their coupling to the electrons by linear response in r²SCAN, without spin–orbit coupling, and then the Boltzmann equation, whose result our own script scales to the converged plasma energy", "program": "dft", "known_error": "In our tests it gave 0.35 to 1.6 times the measured resistivities of 37 compounds, and typically 0.85 times."}, "notes": ["The mesh of phonons stands for a supercell 13 Å wide. The electrons' smearing of 0.4 eV, with which the phonons were calculated, can hide a weak charge-density wave. For the sums over the Fermi surface, the phonons and their coupling were interpolated onto a much denser mesh.", "The resistivity that is given without an axis is the inverse of the conductivity's mean over directions, the mean free path is a mean too, and the plasma energy a root mean square.", "In our tests on 20 superconductors, λ in r²SCAN was typically 1.5 times the value inferred from experiment."], "caution": "Some of these results are doubtful; see the notes after them.", "structure": {"cell": {"a": 4.333, "c": 7.286}, "sites": [["Y", "1a", 0, 0, 0], ["Y", "1a", 0, 0, 0.4692], ["Cu", "1b", "1/3", "2/3", 0.2003], ["Ga", "1b", "1/3", "2/3", 0.7789], ["Ga", "1c", "2/3", "1/3", 0.2518], ["Ga", "1c", "2/3", "1/3", 0.6888]], "relaxed_in": "r²SCAN", "starting_structure": "a calculated one from the Materials Project"}, "values": {"resistivity_300K_microohm_cm": 32, "resistivity_by_axis_300K_microohm_cm": {"a": 24, "c": 100}, "resistivity_rise_300K_percent_per_K": 0.36, "resistivity_77K_microohm_cm": 5.3, "resistivity_of_8nm_wire_along_best_of_three_axes_300K_microohm_cm": 52, "current_weighted_mean_free_path_300K_nm": 15, "drude_lifetime_300K_fs": 24, "electronic_thermal_conductivity_by_wiedemann_franz_300K_W_per_m_K": 23, "plasma_energy_eV": 2.5, "plasma_energy_by_axis_eV": {"a": 2.9, "c": 1.4}, "root_mean_square_fermi_speed_1e6_m_per_s": 0.5, "states_of_both_spins_at_fermi_level_per_eV_per_atom": 0.19, "electron_phonon_coupling_lambda": 0.18, "transport_electron_phonon_coupling": 0.17, "phonon_energy_below_which_half_of_the_transport_coupling_lies_meV": 16, "phonon_energy_below_which_half_of_the_resistivity_at_77K_lies_meV": 14}, "ground_state": {"method": "r²SCAN", "program": "dft", "energy_above_hull_meV_per_atom": 1, "magnetic_order": "none"}, "notes_on_the_results": {"notes": ["In μΩ cm, the resistivity is 1207 times the transport coupling, λ_tr, over the square of the plasma energy in eV, times 0.96 for how fully 300 K excites the phonons, and times 1.01 for the rest: the current favours the states that scatter least, and the bands change within kT of the Fermi level. The rise with temperature and the value at 77 K are by Ziman's formula, which at 77 K lay 10 to 80% above the full Boltzmann equation in our tests.", "The wire is a square one along a, the best of three directions at right angles, whose walls scatter every electron diffusely. Wires in other directions may differ: in our two tests on cubic metals, they gave up to 7% more in NiAl, and about twice as much in ReO₃.", "The mean free path isn't scaled to the converged plasma energy, and its convergence with the mesh for the Fermi surface wasn't checked. With an eighth of the points on the mesh for the Fermi surface, the resistivity comes out within 1%, and the wire's differs by under 1%. The full mesh's density of states is within 3% of the converged one. The phonons' own mesh wasn't refined. At q = (0.5, 0, 0) and q = (0.5, 0, 0.5) in the reciprocal axes of the cell that is given, where a distortion would double the primitive cell, the phonons are merely interpolated, so an instability there could be missed."]}, "run_times": {"this_property": ["r²SCAN single point, 2 runs (6 atoms): 7 s (108 k-points) and 24 s (972 k-points) on 4 vCPUs (Intel Xeon).", "r²SCAN relaxation (6 atoms, 375 k-points, 2 steps): 14 s on 4 vCPUs (Intel Xeon).", "r²SCAN DFPT electron–phonon coupling with its ground state, Boltzmann resistivity and Eliashberg equations (6 atoms, 486 k-points, 18-point q-mesh, 9,216-point fine k- and q-mesh): 12 min on 60 vCPUs (Intel Xeon).", "Together these used 12 vCPU-hours."]}}